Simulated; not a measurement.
{"formula": "KMnNpSe3", "space_group": "P2_1/m", "property": "relaxed structure and formation energy", "method": {"name": "r²SCAN+rVV10", "program": "dft", "known_error": "On compounds of Pa to Cm in our tests, with or without rVV10, it missed over 50 measured formation enthalpies by 0.07 to 0.08 eV per atom and 147 volumes by 2.2% on average."}, "notes": ["A learned potential took the relaxation's first steps, and DFT finished it. No distortion of lower symmetry was looked for, except any that an order of spins or orbitals brings, so the crystal may be unstable against one.", "The hull is built from a list of measured and predicted phases of these elements, in the same method. Most of those were relaxed by a learned potential and then loosely by DFT, which in a few left the potential's cell as it was.", "In our tests the cohesive energies of 22 transition metals missed by 0.4 eV per atom on average, and a compound carries its elements' errors in proportion.", "In our tests the cohesive energies of Th to Cm missed by up to 1 eV per atom.", "A label such as Se1 counts that element's sites, in the structure's order.", "The formation energy is relative to bcc K, antiferromagnetic δ-Mn (lower in r²SCAN+rVV10 than its usual form), α-Np and trigonal Se.", "Our list of phases has no other structure of this formula, so none was compared.", "A partly filled 5f shell has several states in r²SCAN, and a calculation can end in one that is up to 0.1 eV per atom above the lowest, with another gap and another ranking of the magnetic orders.", "The moments on neptunium are the spins alone, without the orbital moment, which opposes the spin and is usually as large or larger. The real moments on neptunium, and their order, may be quite different, or they may vanish.", "Neptunium has no stable isotope, so this crystal is radioactive.", "r²SCAN+rVV10 can choose the wrong magnetic order, or give one to a crystal that really has none."], "structure": {"cell": {"a": 9.01, "b": 4.231, "c": 9.579, "beta": 104.56}, "sites": [["K", "2e", 0.1945, 0.25, 0.2273], ["Mn", "2e", 0.0802, 0.25, 0.5989], ["Np", "2e", 0.6689, 0.25, 0.1474], ["Se", "2e", 0.1083, 0.25, 0.8614], ["Se", "2e", 0.5484, 0.25, 0.8374], ["Se", "2e", 0.7989, 0.25, 0.4741]], "relaxed_in": "r²SCAN+rVV10", "before_relaxation": {"source": "a calculated one from the Alexandria database", "space_group": "P2_1/m", "cell": {"a": 9.095, "b": 4.222, "c": 9.689, "beta": 106.9}, "sites": [["K", "2e", 0.2011, 0.25, 0.2331], ["Mn", "2e", 0.0829, 0.25, 0.5959], ["Np", "2e", 0.6705, 0.25, 0.1509], ["Se", "2e", 0.1141, 0.25, 0.8594], ["Se", "2e", 0.5432, 0.25, 0.8427], ["Se", "2e", 0.7945, 0.25, 0.4658]]}}, "values": {"formation_energy_eV_per_atom": -1.496, "energy_above_hull_meV_per_atom": 19, "cohesive_energy_eV_per_atom": 4.4, "band_gap_eV": 0.69, "gap_is_direct": false, "least_direct_gap_eV": 0.96, "density_g_per_cm3": 5.34, "volume_Å3_per_atom": 29.45, "magnetic_order": "antiferromagnetic", "kind_of_order_is_decided_in_this_method": true, "net_moment_μB_per_formula_unit": 0.0, "dimensions_of_bonding": 3, "is_polar": false, "nearest_neighbours_Å": {"Mn–Se": 2.46, "Np–Se": 2.89, "K–Se": 3.31}, "neighbours": {"K": "7 Se (2 at 3.31, 3 at 3.39 and 2 at 3.55 Å)", "Mn": "4 Se (1 at 2.46, 1 at 2.52 and 2 at 2.56 Å) and 2 Mn at 2.96 Å [MnSe₄ tetrahedron]", "Np": "6 Se at 2.89 to 3.05 Å [NpSe₆ octahedron, angles 87 to 93°]", "Se1": "1 Mn at 2.46 Å, 2 Np at 2.93 Å and 3 K at 3.39 Å", "Se2": "3 Np (1 at 2.89 and 2 at 2.91 Å) and 2 K at 3.31 Å", "Se3": "3 Mn (1 at 2.52 and 2 at 2.56 Å), 1 Np at 3.05 Å and 2 K at 3.55 Å"}, "shortest_distances_of_other_pairs_Å": {"Mn–Np": 3.57, "K–Mn": 3.93}, "lowest_mixture_of_other_formulas": [{"formula": "KNpSe2", "space_group": "R-3m", "share_of_atoms": 0.667, "formation_energy_eV_per_atom": -1.807, "structure_is_from": "Alexandria"}, {"formula": "MnSe", "space_group": "P6_3/mmc", "share_of_atoms": 0.333, "formation_energy_eV_per_atom": -0.93, "structure_is_from": "the Materials Project"}], "energy_above_that_mixture_meV_per_atom": 19}, "notes_on_the_results": {"notes": ["Through its 4 Se, Mn shares edges with 2 Mn and 2 Np, and corners with 2 Mn (Mn–Se–Mn 112°) and 1 Np. Through its 6 Se, Np shares edges with 2 Mn and 4 Np, and a corner with 1 Mn. That count leaves out K.", "Its gap is called direct or indirect in the zone of the magnetic cell, which is twice as large as the crystal's primitive cell and folds its bands. r²SCAN puts the filled 5f levels of neptunium too high and the empty ones too low, so the real gap may be much wider than r²SCAN's.", "Its bands and formation energy have no values with spin–orbit coupling, since the further runs for that didn't find the crystal's gap again, even without the coupling. In r²SCAN+rVV10 their gaps are 0.68 eV with it and 0.90 eV without it, on their own k-mesh."]}, "run_times": {"relaxation_and_ground_state": ["The learned potential PET-OMat, first guess at the structure, which DFT may not use (12 atoms): 7 s on 4 vCPUs (AMD EPYC).", "r²SCAN+rVV10 single point (12 atoms, 24 k-points, spin-polarised): 3.6 min on 4 vCPUs (Intel Xeon).", "r²SCAN+rVV10 single point, 34 runs (spin-polarised): from 35 s to 4.9 min (both of those: 12 atoms, 90 k-points, light settings) on 16 vCPUs, summing to 72 min.", "r²SCAN+rVV10 relaxation, 3 runs (spin-polarised): from 5.8 min (24 atoms, 24 k-points, 7 steps) to 14 min (12 atoms, 120 k-points, 8 steps) on 16 vCPUs (Intel Xeon), summing to 26 min.", "r²SCAN+rVV10 single point with band energies, 3 runs (24 atoms, spin-polarised): from 92 s (18 k-points, bands at 14 k-points) to 6.7 min (60 k-points, bands at 86 k-points) on 16 vCPUs (Intel Xeon), summing to 11 min.", "r²SCAN+rVV10+SOC single point with band energies (24 atoms, 18 k-points, bands at 14 k-points): 15 min on 16 vCPUs (Intel Xeon).", "Together these used 33 vCPU-hours."]}}